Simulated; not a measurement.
{"formula": "HgZnS2", "space_group": "Cm", "property": "elastic stiffness", "method": {"name": "r²SCAN, from the stresses under strains of about 1% with the atoms relaxed, at 0 K", "program": "dft", "known_error": "In our tests of r²SCAN on semiconductors and insulators without moments, the bulk modulus was typically 6% from the measured one (167 crystals), and the shear modulus 4%, mostly too high (57)."}, "notes": ["The constants are the independent ones, in Voigt's notation, with x along a and y in the plane of a and b.", "The first three moduli are a polycrystal's, as Hill's means of Reuss's and Voigt's bounds, and they give the sound speeds and the Debye temperature. The hydrostatic bulk modulus is a single crystal's, in the limit of zero pressure. The minimum conductivity is Cahill's estimate of what vibrations alone would carry in the same solid fully disordered, at high temperature, and isn't the crystal's.", "An elastically stable crystal can still have unstable vibrations.", "The values leave out spin–orbit coupling."], "caution": "The crystal's structure or ground state is in some doubt; see the notes after the results.", "values": {"bulk_modulus_GPa": 67.5, "shear_modulus_GPa": 23.2, "young_modulus_GPa": 62.5, "poisson_ratio": 0.35, "elastically_stable": true, "elastic_constants_GPa": {"C11": 112, "C12": 40.3, "C13": 51.2, "C22": 101, "C23": 55.2, "C33": 102, "C44": 29.5, "C55": 24.3, "C66": 16.9, "C15": 2.3, "C25": 7.1, "C35": -10.9, "C46": 7.6}, "density_g_per_cm3": 6.09, "hydrostatic_bulk_modulus_GPa": 67.4, "bulk_modulus_bounds_GPa": [67.4, 67.6], "shear_modulus_bounds_GPa": [21.1, 25.4], "universal_anisotropy_index": 1.0, "bulk_over_shear_modulus": 2.91, "young_moduli_along_x_y_z_GPa": [82.4, 63.2, 54.2], "linear_compressibilities_along_x_y_z_per_TPa": [4.99, 5.6, 4.23], "longitudinal_sound_speed_km_per_s": 4.02, "transverse_sound_speed_km_per_s": 1.95, "mean_sound_speed_km_per_s": 2.19, "debye_temperature_K": 231, "minimum_lattice_thermal_conductivity_W_per_m_K": 0.55}, "structure": {"cell": {"a": 13.21, "b": 3.96, "c": 6.98, "beta": 99.4}, "sites": [["Hg", "2a", 0, 0, 0], ["Hg", "2a", 0.2428, 0, 0.7271], ["Zn", "2a", 0.4916, 0, 0.4785], ["Zn", "2a", 0.7483, 0, 0.2392], ["S", "2a", 0.1968, 0, 0.0686], ["S", "2a", 0.4386, 0, 0.7799], ["S", "2a", 0.6703, 0, 0.5165], ["S", "2a", 0.9279, 0, 0.317]], "relaxed_in": "r²SCAN", "starting_structure": "a calculated one from the Alexandria database"}, "ground_state": {"method": "r²SCAN", "program": "dft", "energy_above_hull_meV_per_atom": 29, "magnetic_order": "none"}, "notes_on_the_results": {"notes": ["The remaining notes are on the crystal's structure and ground state.", "Without spin–orbit coupling, a narrow gap in r²SCAN of a compound of Sb, Te, Hg or Tl can be too wide as well as too narrow."]}, "run_times": {"this_property": ["r²SCAN relaxation in a fixed cell for the elastic constants, 9 runs (8 atoms, 324 k-points): from 16 s (2 steps) to 38 s (5 steps) on 16 vCPUs (AMD EPYC), summing to 4.1 min.", "r²SCAN single point for the elastic constants (8 atoms, 324 k-points): 26 s on 4 vCPUs (AMD EPYC).", "Together these used 68 vCPU-minutes."]}}